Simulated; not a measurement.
{"formula": "Cr2MnFeN", "space_group": "P4/mmm", "property": "plasma frequency and Fermi velocity", "method": {"name": "r²SCAN", "program": "The DFT code and BoltzTraP2 26.3.1", "known_error": "In our tests on 28 metals, its plasma frequencies missed the measured ones by 13% in the median and were mostly too high, most of all in the magnets Fe and FeSn, at 1.7 and 2.6 times the measured."}, "notes": ["BoltzTraP2 interpolated the bands from 320 irreducible k-points. The sums over the Fermi surface are at 300 K, without spin–orbit coupling. The plasma frequency is Drude's, unscreened. All electrons are taken to have one mean free path λ, which isn't calculated. Correlations that make electrons heavier are left out.", "These are the figures of the magnetic order that is given, and can change much with that order.", "The remaining notes are on the crystal's structure and ground state.", "r²SCAN can give a metal moments that are too large, or that the real one lacks, and can choose the wrong order.", "r²SCAN puts the magnetic metals Cr, Fe and Co too low in energy beside many of their compounds, so this crystal's energy above the hull may be too high."], "structure": {"cell": {"a": 3.871, "c": 3.862}, "sites": [["Cr", "2e", 0, 0.5, 0.5], ["Mn", "1a", 0, 0, 0], ["Fe", "1c", 0.5, 0.5, 0], ["N", "1d", 0.5, 0.5, 0.5]], "relaxed_in": "r²SCAN", "starting_structure": "a calculated one from the Alexandria database"}, "values": {"plasma_frequency_eV": 4.01, "rms_fermi_velocity_1e5_m_per_s": 3.86, "resistivity_times_mean_free_path_1e-16_ohm_m2": 12.9, "lowest_plasma_frequency_eV": 3.93, "highest_plasma_frequency_eV": 4.16, "resistivity_times_mean_free_path_along_best_axis_1e-16_ohm_m2": 12.5, "resistivity_times_mean_free_path_along_worst_axis_1e-16_ohm_m2": 13.1, "spin_polarisation_of_current_percent": 41}, "ground_state": {"method": "r²SCAN", "program": "dft", "energy_above_hull_meV_per_atom": 163, "magnetic_order": "ferrimagnetic"}, "notes_on_the_results": {"notes": ["The plasma frequency is 3.93 eV in the ab plane and 4.16 along c, with a root mean square of 4.01.", "The resistivity times λ is 13.1 × 10⁻¹⁶ Ω m² in the ab plane and 12.5 along c, with a harmonic mean of 12.9.", "The mean plasma frequency is 3.36 eV for the majority spin and 2.19 eV for the minority spin, which add in squares. In these sums the two spins have 0.30 and 0.18 states per eV and atom, with root-mean-square velocities of 4.12 and 3.41 × 10⁵ m/s. With one relaxation time, the current's spin polarisation is 41%, in favour of the majority spin."]}, "run_times": {"this_property": ["r²SCAN single point with band energies (5 atoms, 1,458 k-points, bands at 128 k-points, spin-polarised): 18 s on 4 vCPUs (AMD EPYC).", "r²SCAN single point with band energies, 2 runs (5 atoms, 1,458 k-points, bands at 320 k-points, spin-polarised): 9 to 10 s each on 16 vCPUs (AMD EPYC).", "BoltzTraP2, band interpolation and Boltzmann transport, 2 runs (5 atoms, 7 bands): 5 s (128 irreducible k-points) and 5 s (320 irreducible k-points) on 4 vCPUs (AMD EPYC).", "Together these used 6.9 vCPU-minutes."]}}